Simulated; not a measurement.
{"formula": "Ba6ZrO8", "space_group": "Fm-3m", "property": "relaxed structure and formation energy", "method": {"name": "r²SCAN", "program": "dft", "known_error": "On oxides and halides in our tests, it missed measured formation enthalpies by 0.07 eV per atom and volumes by 1% on average. Its competing phases and elements may have used any of our builds. Put on one zero, their energies agreed within 0.13 meV per atom in nine of ten, but about one magnetic run in fifty ended in another state."}, "notes": ["A learned potential took the relaxation's first steps, and DFT finished it. No distortion of lower symmetry was looked for, except any that an order of spins or orbitals brings, so the crystal may be unstable against one.", "The hull is built from a list of measured and predicted phases of these elements, in the same method. Most of those were relaxed by a learned potential and then loosely by DFT, which in a few left the potential's cell as it was.", "In our tests the cohesive energies of 22 transition metals missed by 0.4 eV per atom on average, and a compound carries its elements' errors in proportion.", "A label such as O1 counts that element's sites, in the structure's order.", "The formation energy is relative to bcc Ba, ω-Zr (lower in r²SCAN than its usual form) and O₂ molecules.", "Our list of phases has no other structure of this formula, so none was compared.", "The relaxed crystal is itself among the listed phases, one from the Materials Project.", "The gap in r²SCAN is typically 20 to 30% too narrow, by our tests."], "structure": {"cell": {"a": 10.775}, "sites": [["Ba", "24d", 0, 0.25, 0.25], ["Zr", "4a", 0, 0, 0], ["O", "8c", 0.25, 0.25, 0.25], ["O", "24e", 0.2005, 0, 0]], "relaxed_in": "r²SCAN", "before_relaxation": {"source": "a calculated one from the Materials Project", "space_group": "Fm-3m", "cell": {"a": 10.906}, "sites": [["Ba", "24d", 0, 0.25, 0.25], ["Zr", "4a", 0, 0, 0], ["O", "8c", 0.25, 0.25, 0.25], ["O", "24e", 0.201, 0, 0]]}}, "values": {"formation_energy_eV_per_atom": -2.992, "energy_above_hull_meV_per_atom": 57, "cohesive_energy_eV_per_atom": 5.7, "band_gap_eV": 3.02, "gap_is_direct": true, "least_direct_gap_eV": 3.02, "density_g_per_cm3": 5.54, "volume_Å3_per_atom": 20.85, "magnetic_order": "none", "dimensions_of_bonding": 3, "is_polar": false, "nearest_neighbours_Å": {"Zr–O": 2.16, "Ba–O": 2.69}, "neighbours": {"Ba": "6 O (2 at 2.69 and 4 at 2.75 Å) [BaO₆ octahedron, angles 68 to 112°]", "Zr": "6 O at 2.16 Å [ZrO₆ octahedron]", "O1": "6 Ba at 2.69 Å", "O2": "1 Zr at 2.16 Å and 4 Ba at 2.75 Å"}, "shortest_distances_of_other_pairs_Å": {"Ba–Ba": 3.81, "Ba–Zr": 3.81}, "lowest_mixture_of_other_formulas": [{"formula": "BaO", "space_group": "Fm-3m", "share_of_atoms": 0.533, "formation_energy_eV_per_atom": -2.759, "structure_is_from": "the Materials Project"}, {"formula": "Ba2ZrO4", "space_group": "I4/mmm", "share_of_atoms": 0.467, "formation_energy_eV_per_atom": -3.38, "structure_is_from": "the Materials Project"}], "energy_above_that_mixture_meV_per_atom": 57}, "notes_on_the_results": {"notes": ["Through its 6 O, Ba shares edges with 8 Ba and 2 Zr, and corners with 6 Ba (Ba–O–Ba 158 to 180°). Through its 6 O, Zr shares edges with 12 Ba.", "No moments survive from a start with parallel spins.", "The band gap is direct, at Γ."]}, "run_times": {"relaxation_and_ground_state": ["The learned potential PET-MAD, first guess at the structure, which DFT may not use (15 atoms): 11 s on 4 vCPUs (AMD EPYC).", "r²SCAN single point, 2 runs (15 atoms): 5 s (3×3×3 k-mesh, spin-polarised) and 9 s (5×5×5 k-mesh) on 4 vCPUs (AMD EPYC).", "r²SCAN relaxation (15 atoms, 3×3×3 k-mesh, 4 steps): 6 s on 4 vCPUs (AMD EPYC).", "r²SCAN single point with band energies, 2 runs (15 atoms, 3×3×3 k-mesh): 7 s (bands at 20 k-points) and 18 s (bands at 5 k-points) on 4 vCPUs.", "Together these used 3.7 vCPU-minutes."]}}